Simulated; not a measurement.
{"formula": "C17H19NO2", "space_group": "P-1", "property": "Bader charges", "method": {"name": "r²SCAN+rVV10, with Bader's analysis of the density", "program": "our DFT code", "known_error": "In our tests on over 100 crystals, our DFT code's and VASP's mean charges of an element differed by 0.01 e in the median, and by about 0.3 e at most, in perchlorates, where our DFT code's match a calculation with all the electrons."}, "notes": ["Sites are numbered by element in the order of the structure's list, and are given only where an element's atoms differ by 0.05 e or more.", "A Bader charge is not an oxidation state: in a salt it's usually smaller, and in an alloy it also counts how the atoms share the space.", "Our own script averages the atoms' charges, and gives any maximum of the density on a bond between two like atoms of a non-metal or metalloid to those atoms.", "The remaining notes are on the crystal's structure and ground state.", "In a crystal of molecules, the gap in r²SCAN+rVV10 was typically 35 to 45% narrower than by G₀W₀ in our tests."], "values": {"mean_charges_e": {"C": 0.16, "H": 0.04, "O": -1.15, "N": -1.31}, "charges_of_unlike_sites_e": {"C1": 0.4, "C2": -0.05, "C3": -0.05, "C4": -0.05, "C5": 0.43, "C6": -0.01, "C7": -0.02, "C8": -0.01, "C9": 0.55, "C10": 0.71, "C11": -0.03, "C12": 0.0, "C13": -0.02, "C14": 0.44, "C15": 0.54, "C16": -0.02, "C17": -0.04, "H1": 0.08, "H2": 0.05, "H3": 0.03, "H4": 0.03, "H5": 0.03, "H6": 0.11, "H7": 0.05, "H8": 0.03, "H9": 0.04, "H10": 0.07, "H11": 0.03, "H12": 0.08, "H13": 0.05, "H14": 0.04, "H15": 0.01, "H16": 0.04, "H17": 0.01, "H18": 0.06, "H19": 0.02}, "mean_basin_volumes_Å3": {"C": 10.1, "H": 6.6, "O": 13.9, "N": 16.2}}, "structure": {"cell": {"a": 7.27, "b": 7.028, "c": 14.446, "alpha": 86.16, "beta": 81.62, "gamma": 72.59}, "sites": [["C", "2i", 0.0021, 0.4665, 0.1762], ["C", "2i", 0.0392, 0.7906, 0.128], ["C", "2i", 0.1118, 0.1768, 0.9258], ["C", "2i", 0.0973, 0.6124, 0.1781], ["C", "2i", 0.1226, 0.2238, 0.5464], ["C", "2i", 0.1559, 0.4972, 0.8753], ["C", "2i", 0.1473, 0.9337, 0.3429], ["C", "2i", 0.2103, 0.3185, 0.9275], ["C", "2i", 0.1999, 0.7469, 0.3852], ["C", "2i", 0.23, 0.1948, 0.235], ["C", "2i", 0.2661, 0.6462, 0.8754], ["C", "2i", 0.2875, 0.0071, 0.2868], ["C", "2i", 0.3774, 0.2791, 0.9829], ["C", "2i", 0.3748, 0.6863, 0.604], ["C", "2i", 0.3967, 0.627, 0.371], ["C", "2i", 0.4644, 0.299, 0.683], ["C", "2i", 0.4813, 0.891, 0.2756], ["H", "2i", -0.0025, 0.0254, 0.3496], ["H", "2i", 0.1095, 0.9055, 0.132], ["H", "2i", 0.1393, 0.0879, 0.5091], ["H", "2i", 0.1564, 0.0382, 0.9657], ["H", "2i", 0.1802, 0.1847, 0.6132], ["H", "2i", 0.1979, 0.3179, 0.5037], ["H", "2i", 0.2125, 0.5874, 0.2215], ["H", "2i", 0.2605, 0.6942, 0.9464], ["H", "2i", 0.2072, 0.7774, 0.8324], ["H", "2i", 0.2732, 0.6252, 0.576], ["H", "2i", 0.3611, 0.4037, 0.0278], ["H", "2i", 0.3145, 0.39, 0.6946], ["H", "2i", 0.3282, 0.7136, 0.6786], ["H", "2i", 0.3493, 0.2473, 0.1976], ["H", "2i", 0.3895, 0.1449, 0.0269], ["H", "2i", 0.3802, 0.8246, 0.5667], ["H", "2i", 0.4201, 0.5791, 0.8493], ["H", "2i", 0.4094, 0.0546, 0.7681], ["H", "2i", 0.5153, 0.2593, 0.9366], ["O", "2i", 0.0768, 0.6612, 0.4389], ["O", "2i", 0.4316, 0.4437, 0.4116], ["N", "2i", 0.0514, 0.2878, 0.2282]], "relaxed_in": "r²SCAN+rVV10", "starting_structure": "a measured one from the Crystallography Open Database"}, "ground_state": {"method": "r²SCAN+rVV10", "program": "our DFT code", "energy_above_hull_meV_per_atom": 185, "magnetic_order": "none"}, "notes_on_the_results": {"notes": ["The remaining notes are on the crystal's structure and ground state.", "Its volume ends 9% smaller and its cell's c ends 8% shorter than in the measured structure from which it began. The calculation leaves out thermal and zero-point expansion."]}, "run_times": {"this_property": ["Our DFT code, r²SCAN+rVV10 single point with Bader charges (78 atoms, 60 k-points): 64 s on 16 vCPUs (Intel Xeon)."]}}